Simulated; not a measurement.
{"series": "Ions by the loss of O from S(O)X, in the gas", "what_changes": "the ligand X", "about": "These values are gathered from the members' own records, and the series may have further members that aren't given here. A pair of members is compared in the methods that have both. The methods disagree on it if two put it in opposite orders, each by more than any stated margin, and it's otherwise too close to tell if one is within that margin. Signs are counted likewise. A percentage is null where the mean size is within the margin. Agreement between methods doesn't show that they're right.", "quantities": [{"quantity": "the threshold at 0 K of dissociative attachment, with the electron on what is lost, in eV", "methods_and_checks": ["A threshold is the least energy that an electron has to bring for the parts at rest, with no barrier or resonance calculated, and a negative one means that the step gives out energy. Single points in PySCF, in a triple-zeta basis with diffuse functions (quadruple zeta for CCSD(T)), on ωB97X-D3(BJ) structures, with a shared spin–orbit shift and, unless the value is vertical, zero-point energy. A member may never have been made. Each ion has the lowest form that any start reached. Other isomers weren't searched for, and may lie lower. Thresholds of attachment aren't checked against measurements."], "members": [{"member": "e⁻ + S(O)H → SH + O⁻ (X = H)", "ωB97M-V": 2.76, "PBE0-D3(BJ)": 2.88, "r²SCAN-D4": 2.89, "B2GP-PLYP-D3(BJ)": 2.71, "CCSD(T)": 2.71}, {"member": "e⁻ + SOF → SF + O⁻ (X = F)", "ωB97M-V": 3.9, "PBE0-D3(BJ)": 4.02, "r²SCAN-D4": 4.12, "B2GP-PLYP-D3(BJ)": 3.91, "CCSD(T)": 3.9}, {"member": "e⁻ + SOCl → SCl + O⁻ (X = Cl)", "ωB97M-V": 3.3, "PBE0-D3(BJ)": 3.43, "r²SCAN-D4": 3.54, "B2GP-PLYP-D3(BJ)": 3.32, "CCSD(T)": 3.3}, {"member": "e⁻ + SOBr → SBr + O⁻ (X = Br)", "ωB97M-V": 3.17, "PBE0-D3(BJ)": 3.31, "r²SCAN-D4": 3.43, "B2GP-PLYP-D3(BJ)": 3.2, "CCSD(T)": 3.17}, {"member": "e⁻ + SO(OH) → S(OH) + O⁻ (X = OH, hydroxo)", "ωB97M-V": 3.48, "PBE0-D3(BJ)": 3.59, "r²SCAN-D4": 3.66, "B2GP-PLYP-D3(BJ)": 3.49, "CCSD(T)": 3.48}], "agreement": {"margin": 0.05, "all methods": {"on_each_member's_sign": {"agree": 5, "disagree": 0}, "on_each_pair's_order": {"agree": 10, "disagree": 0}}, "PBE0-D3(BJ) against ωB97M-V": {"on_each_member's_sign": {"agree": 5, "disagree": 0}, "on_each_pair's_order": {"agree": 10, "disagree": 0}, "mean_difference": 0.124, "mean_absolute_difference_as_percent_of_the_mean_size": 3.7, "mean_absolute_difference_in_changes_between_members_as_percent_of_their_mean_size": 2.7}, "r²SCAN-D4 against ωB97M-V": {"on_each_member's_sign": {"agree": 5, "disagree": 0}, "on_each_pair's_order": {"agree": 10, "disagree": 0}, "mean_difference": 0.206, "mean_absolute_difference_as_percent_of_the_mean_size": 6.2, "mean_absolute_difference_in_changes_between_members_as_percent_of_their_mean_size": 12.4}, "B2GP-PLYP-D3(BJ) against ωB97M-V": {"on_each_member's_sign": {"agree": 5, "disagree": 0}, "on_each_pair's_order": {"agree": 10, "disagree": 0}, "mean_difference": 0.004, "mean_absolute_difference_as_percent_of_the_mean_size": 0.7, "mean_absolute_difference_in_changes_between_members_as_percent_of_their_mean_size": 6.6}, "CCSD(T) against ωB97M-V": {"on_each_member's_sign": {"agree": 5, "disagree": 0}, "on_each_pair's_order": {"agree": 10, "disagree": 0}, "mean_difference": -0.01, "mean_absolute_difference_as_percent_of_the_mean_size": 0.3, "mean_absolute_difference_in_changes_between_members_as_percent_of_their_mean_size": 3.9}}}, {"quantity": "the threshold at 0 K of dissociative ionisation, in eV", "methods_and_checks": ["A threshold is the least energy that an electron has to bring for the parts at rest, with no barrier or resonance calculated, and a negative one means that the step gives out energy. Single points in PySCF, in a triple-zeta basis with diffuse functions (quadruple zeta for CCSD(T)), on ωB97X-D3(BJ) structures, with a shared spin–orbit shift and, unless the value is vertical, zero-point energy. A member may never have been made. Each ion has the lowest form that any start reached. Other isomers weren't searched for, and may lie lower. The check that follows covers only the members that are marked as within it. On 16 measured thresholds of dissociative ionisation (of halomethanes, three hydrides and three carbonyls), ωB97M-V is off by a mean of 0.25 eV (2.1%), which passes the limit of 3% that was set beforehand, as do its trends."], "members": [{"member": "e⁻ + S(O)H → SH⁺ + O + 2 e⁻ (X = H)", "ωB97M-V": 14.62, "PBE0-D3(BJ)": 14.6, "r²SCAN-D4": 14.75, "B2GP-PLYP-D3(BJ)": 14.38, "CCSD(T)": 14.45}, {"member": "e⁻ + SOF → SF⁺ + O + 2 e⁻ (X = F)", "ωB97M-V": 15.52, "PBE0-D3(BJ)": 15.48, "r²SCAN-D4": 15.63, "B2GP-PLYP-D3(BJ)": 15.35, "CCSD(T)": 15.41}, {"member": "e⁻ + SOCl → SCl⁺ + O + 2 e⁻ (X = Cl)", "ωB97M-V": 14.35, "PBE0-D3(BJ)": 14.33, "r²SCAN-D4": 14.48, "B2GP-PLYP-D3(BJ)": 14.21, "CCSD(T)": 14.29}, {"member": "e⁻ + SOBr → SBr⁺ + O + 2 e⁻ (X = Br)", "ωB97M-V": 14.02, "PBE0-D3(BJ)": 13.99, "r²SCAN-D4": 14.15, "B2GP-PLYP-D3(BJ)": 13.87, "CCSD(T)": 13.94}, {"member": "e⁻ + SO(OH) → S(OH)⁺ + O + 2 e⁻ (X = OH, hydroxo)", "ωB97M-V": 14.38, "PBE0-D3(BJ)": 14.33, "r²SCAN-D4": 14.46, "B2GP-PLYP-D3(BJ)": 14.22, "CCSD(T)": 14.32}], "agreement": {"margin": 0.05, "all methods": {"on_each_member's_sign": {"agree": 5, "disagree": 0}, "on_each_pair's_order": {"agree": 9, "disagree": 0, "too_close_to_tell": 1}}, "PBE0-D3(BJ) against ωB97M-V": {"on_each_member's_sign": {"agree": 5, "disagree": 0}, "on_each_pair's_order": {"agree": 9, "disagree": 0, "too_close_to_tell": 1}, "mean_difference": -0.032, "mean_absolute_difference_as_percent_of_the_mean_size": 0.2, "mean_absolute_difference_in_changes_between_members_as_percent_of_their_mean_size": 2.4}, "r²SCAN-D4 against ωB97M-V": {"on_each_member's_sign": {"agree": 5, "disagree": 0}, "on_each_pair's_order": {"agree": 9, "disagree": 0, "too_close_to_tell": 1}, "mean_difference": 0.116, "mean_absolute_difference_as_percent_of_the_mean_size": 0.8, "mean_absolute_difference_in_changes_between_members_as_percent_of_their_mean_size": 3.7}, "B2GP-PLYP-D3(BJ) against ωB97M-V": {"on_each_member's_sign": {"agree": 5, "disagree": 0}, "on_each_pair's_order": {"agree": 9, "disagree": 0, "too_close_to_tell": 1}, "mean_difference": -0.172, "mean_absolute_difference_as_percent_of_the_mean_size": 1.2, "mean_absolute_difference_in_changes_between_members_as_percent_of_their_mean_size": 6.7}, "CCSD(T) against ωB97M-V": {"on_each_member's_sign": {"agree": 5, "disagree": 0}, "on_each_pair's_order": {"agree": 9, "disagree": 0, "too_close_to_tell": 1}, "mean_difference": -0.096, "mean_absolute_difference_as_percent_of_the_mean_size": 0.7, "mean_absolute_difference_in_changes_between_members_as_percent_of_their_mean_size": 8.3}}}, {"quantity": "the threshold at 0 K of dissociative attachment, with the electron on what remains, in eV", "methods_and_checks": ["A threshold is the least energy that an electron has to bring for the parts at rest, with no barrier or resonance calculated, and a negative one means that the step gives out energy. Single points in PySCF, in a triple-zeta basis with diffuse functions (quadruple zeta for CCSD(T)), on ωB97X-D3(BJ) structures, with a shared spin–orbit shift and, unless the value is vertical, zero-point energy. A member may never have been made. Each ion has the lowest form that any start reached. Other isomers weren't searched for, and may lie lower. Thresholds of attachment aren't checked against measurements."], "members": [{"member": "e⁻ + S(O)H → SH⁻ + O (X = H)", "ωB97M-V": 1.97, "PBE0-D3(BJ)": 2.05, "r²SCAN-D4": 2.17, "B2GP-PLYP-D3(BJ)": 1.91, "CCSD(T)": 1.85}, {"member": "e⁻ + SOF → SF⁻ + O (X = F)", "ωB97M-V": 3.13, "PBE0-D3(BJ)": 3.26, "r²SCAN-D4": 3.48, "B2GP-PLYP-D3(BJ)": 3.12, "CCSD(T)": 3.06}, {"member": "e⁻ + SOCl → SCl⁻ + O (X = Cl)", "ωB97M-V": 2.29, "PBE0-D3(BJ)": 2.44, "r²SCAN-D4": 2.68, "B2GP-PLYP-D3(BJ)": 2.29, "CCSD(T)": 2.21}, {"member": "e⁻ + SOBr → SBr⁻ + O (X = Br)", "ωB97M-V": 2.12, "PBE0-D3(BJ)": 2.29, "r²SCAN-D4": 2.55, "B2GP-PLYP-D3(BJ)": 2.13, "CCSD(T)": 2.04}, {"member": "e⁻ + SO(OH) → S(OH)⁻ + O (X = OH, hydroxo)", "ωB97M-V": 3.37, "PBE0-D3(BJ)": 3.49, "r²SCAN-D4": 3.68, "B2GP-PLYP-D3(BJ)": 3.35, "CCSD(T)": 3.27}], "agreement": {"margin": 0.05, "all methods": {"on_each_member's_sign": {"agree": 5, "disagree": 0}, "on_each_pair's_order": {"agree": 10, "disagree": 0}}, "PBE0-D3(BJ) against ωB97M-V": {"on_each_member's_sign": {"agree": 5, "disagree": 0}, "on_each_pair's_order": {"agree": 10, "disagree": 0}, "mean_difference": 0.13, "mean_absolute_difference_as_percent_of_the_mean_size": 5.0, "mean_absolute_difference_in_changes_between_members_as_percent_of_their_mean_size": 5.5}, "r²SCAN-D4 against ωB97M-V": {"on_each_member's_sign": {"agree": 5, "disagree": 0}, "on_each_pair's_order": {"agree": 10, "disagree": 0}, "mean_difference": 0.336, "mean_absolute_difference_as_percent_of_the_mean_size": 13.0, "mean_absolute_difference_in_changes_between_members_as_percent_of_their_mean_size": 14.2}, "B2GP-PLYP-D3(BJ) against ωB97M-V": {"on_each_member's_sign": {"agree": 5, "disagree": 0}, "on_each_pair's_order": {"agree": 10, "disagree": 0}, "mean_difference": -0.016, "mean_absolute_difference_as_percent_of_the_mean_size": 0.8, "mean_absolute_difference_in_changes_between_members_as_percent_of_their_mean_size": 4.2}, "CCSD(T) against ωB97M-V": {"on_each_member's_sign": {"agree": 5, "disagree": 0}, "on_each_pair's_order": {"agree": 10, "disagree": 0}, "mean_difference": -0.09, "mean_absolute_difference_as_percent_of_the_mean_size": 3.5, "mean_absolute_difference_in_changes_between_members_as_percent_of_their_mean_size": 3.1}}}]}